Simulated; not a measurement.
{"material": "amorphous Ga₀.₈Al₀.₂O₁.₅ on GaAs", "family": "amorphous insulators on silicon, germanium and other cubic channels", "design": {"channel": "GaAs", "host": "Ga", "guest": "Al", "share": 0.2, "nitrogen": 0}, "what": "one cell of amorphous Ga₀.₈Al₀.₂O₁.₅", "formula": "Al10Ga40O75", "method": "Quenched from the melt with the learned potential PET-MAD, which also gave the vibrations, and relaxed with its cell in r²SCAN (our DFT code). The gap with vibrations is from one snapshot, so its difference from the gap at rest is noisy. A gap is at Γ. It passes over one filled level for every 20 anions, and up to as many empty ones that are spread over fewer than ten atoms. The optical permittivity is from r²SCAN in VASP.", "check_against_measurements": {"summary": "This method failed its check, against internal photoemission from one group on 12 channels and photoemission from seven groups on silicon. Between channels, a change in the insulator's conduction edge over the channel's valence edge was 0.68 eV off (root mean square), where 0.5 was allowed and predicting no change gives 0.70. A change of insulator was 0.69 eV off for electrons, against 0.64, and 0.87 for holes, against 0.92. Without silica, both were about twice as far off as predicting no change. Against internal photoemission, the conduction edges of insulators other than silica lay 0.5 eV too low on silicon, on average, and 0.5 eV too high on germanium. Barriers for holes were 0.7 eV too high on average, and Al₂O₃'s and HfO₂'s on silicon 0.9 to 2.3 eV too high. Nine of the alloy channels weren't compared, SiGe among them. The channel's gap, which the barrier for electrons subtracts, is unchecked, as are the density, the permittivity and the bonds.", "properties": {}}, "caveats": ["By our own rule, a cell is partly crystallised if its cations' strongest Bragg peak is over half a perfect crystal's. Glassy ones have 0.15 to 0.4 of it, and some lie between.", "The hybrid's gaps of these glasses can miss those of real films by about 2 eV either way. Silica's is 9.9 eV against a measured 8.9 (Afanas'ev and Stesmans, 2000)."], "quench_ps": 14.7, "partly_crystallised": false, "density_g_cm3": 4.647, "optical_permittivity_zz": 3.294, "gap_ev": {"r2scan": 2.75, "hse06": 3.915, "dielectric_dependent_pbe0": 5.197, "dielectric_dependent_pbe0_with_vibrations": 4.882}, "cations": {"Al": {"anions_around": 4.4, "median_bond_angstrom": 1.785}, "Ga": {"anions_around": 4.55, "median_bond_angstrom": 1.89}}, "largest_force_left_ev_angstrom": 0.031, "structure_from_learned_potential": {"lattice_angstrom": [[11.525, 0.0, 0.0], [0.0, 11.525, 0.0], [0.0, 0.0, 11.525]], "sites_fractional": [["O", 0.8053, 0.5237, 0.8689], ["O", 0.4211, 0.1894, 0.4306], ["Ga", 0.8008, 0.9568, 0.768], ["O", 0.0235, 0.1384, 0.6809], ["Ga", 0.2584, 0.4361, 0.3842], ["O", 0.8333, 0.2671, 0.6233], ["O", 0.9508, 0.8111, 0.9177], ["Ga", 0.8856, 0.6587, 0.9223], ["Al", 0.3477, 0.8661, 0.3411], ["O", 0.3562, 0.5586, 0.3285], ["O", 0.5566, 0.0092, 0.5028], ["O", 0.2925, 0.0067, 0.3031], ["Ga", 0.8179, 0.1356, 0.9951], ["Al", 0.9674, 0.9768, 0.1461], ["O", 0.8907, 0.629, 0.3101], ["Ga", 0.2631, 0.9662, 0.1334], ["O", 0.3187, 0.1202, 0.1142], ["Ga", 0.7257, 0.862, 0.0302], ["O", 0.8933, 0.8678, 0.6661], ["Al", 0.0296, 0.0805, 0.822], ["O", 0.5001, 0.2565, 0.9481], ["O", 0.3684, 0.0797, 0.8677], ["O", 0.659, 0.4716, 0.6389], ["Ga", 0.6035, 0.858, 0.4749], ["O", 0.2142, 0.5115, 0.1469], ["O", 0.9527, 0.4123, 0.2154], ["Al", 0.5835, 0.8031, 0.7916], ["O", 0.2432, 0.5777, 0.7292], ["O", 0.7101, 0.0527, 0.6746], ["O", 0.6914, 0.0562, 0.298], ["O", 0.8807, 0.0641, 0.8596], ["Ga", 0.6389, 0.5902, 0.0856], ["Ga", 0.8628, 0.783, 0.5283], ["O", 0.509, 0.1434, 0.239], ["O", 0.8318, 0.2926, 0.0412], ["O", 0.0966, 0.2938, 0.0838], ["Al", 0.986, 0.1084, 0.3932], ["Ga", 0.2846, 0.6501, 0.8771], ["O", 0.7406, 0.6995, 0.0197], ["O", 0.0518, 0.4237, 0.6408], ["Ga", 0.9763, 0.2961, 0.6817], ["O", 0.7176, 0.5331, 0.2128], ["Ga", 0.2732, 0.1677, 0.7753], ["Ga", 0.6557, 0.6329, 0.6084], ["O", 0.4925, 0.8178, 0.9296], ["O", 0.4967, 0.9329, 0.7458], ["Ga", 0.3764, 0.2435, 0.5724], ["O", 0.1122, 0.707, 0.2278], ["Ga", 0.3562, 0.4689, 0.6719], ["O", 0.4779, 0.4332, 0.7842], ["Ga", 0.6435, 0.5005, 0.8161], ["O", 0.2582, 0.3011, 0.2861], ["Ga", 0.9784, 0.3661, 0.3736], ["Ga", 0.7356, 0.3701, 0.5477], ["O", 0.1372, 0.7941, 0.6417], ["O", 0.709, 0.8695, 0.8607], ["O", 0.0951, 0.9423, 0.8195], ["O", 0.983, 0.6479, 0.7741], ["O", 0.6947, 0.33, 0.8174], ["O", 0.6678, 0.2276, 0.4897], ["O", 0.3984, 0.6262, 0.5789], ["Ga", 0.1107, 0.6207, 0.0951], ["Ga", 0.284, 0.7261, 0.6355], ["O", 0.9464, 0.115, 0.0867], ["O", 0.9607, 0.302, 0.8447], ["O", 0.5038, 0.6541, 0.1502], ["Ga", 0.4551, 0.636, 0.4264], ["Ga", 0.1225, 0.8634, 0.4956], ["O", 0.6099, 0.6018, 0.4448], ["O", 0.1013, 0.4876, 0.3937], ["O", 0.2889, 0.3117, 0.9693], ["Ga", 0.6113, 0.0493, 0.1593], ["Ga", 0.827, 0.3702, 0.9014], ["O", 0.6825, 0.0638, 0.0188], ["Ga", 0.1328, 0.135, 0.5652], ["Ga", 0.7608, 0.5712, 0.3857], ["Ga", 0.8123, 0.9607, 0.3257], ["O", 0.6087, 0.6512, 0.7687], ["O", 0.0525, 0.2384, 0.4744], ["O", 0.5945, 0.8898, 0.1311], ["O", 0.1441, 0.1693, 0.87], ["Ga", 0.0169, 0.8046, 0.7562], ["O", 0.2838, 0.9071, 0.9792], ["O", 0.3428, 0.4, 0.5203], ["Al", 0.9573, 0.2684, 0.1461], ["Ga", 0.1221, 0.8611, 0.9598], ["O", 0.7558, 0.8437, 0.4184], ["Ga", 0.8727, 0.5406, 0.1762], ["Ga", 0.4441, 0.4194, 0.9713], ["O", 0.3263, 0.7813, 0.7838], ["O", 0.1627, 0.7045, 0.9663], ["O", 0.3726, 0.5702, 0.9759], ["Ga", 0.3503, 0.1604, 0.2818], ["O", 0.1237, 0.4744, 0.8987], ["O", 0.3049, 0.3105, 0.7124], ["O", 0.504, 0.185, 0.6744], ["O", 0.8262, 0.4239, 0.4279], ["O", 0.9668, 0.9865, 0.2961], ["O", 0.2769, 0.1116, 0.6219], ["O", 0.2664, 0.8079, 0.4583], ["O", 0.0953, 0.0158, 0.4707], ["Ga", 0.5741, 0.1377, 0.3928], ["Al", 0.3726, 0.1806, 0.9859], ["Al", 0.3841, 0.9132, 0.8604], ["O", 0.858, 0.0627, 0.4683], ["Ga", 0.2435, 0.3527, 0.1292], ["O", 0.5967, 0.4856, 0.9751], ["O", 0.9576, 0.5894, 0.0519], ["O", 0.833, 0.9057, 0.1416], ["O", 0.6284, 0.7974, 0.6196], ["O", 0.4809, 0.7979, 0.3898], ["O", 0.9514, 0.2202, 0.2933], ["O", 0.8052, 0.6383, 0.5411], ["Ga", 0.115, 0.3212, 0.9269], ["Al", 0.7744, 0.1397, 0.5633], ["O", 0.3488, 0.8325, 0.1877], ["O", 0.1047, 0.934, 0.102], ["Al", 0.5554, 0.0395, 0.6554], ["Ga", 0.5466, 0.2788, 0.7977], ["Ga", 0.045, 0.6413, 0.351], ["Ga", 0.373, 0.5555, 0.1594], ["Ga", 0.4704, 0.7986, 0.0878], ["Ga", 0.0804, 0.5236, 0.7563], ["O", 0.0048, 0.7662, 0.4524], ["O", 0.4124, 0.4017, 0.1324]]}, "structure_after_r2scan": {"lattice_angstrom": [[11.927, 0.166, 0.058], [0.166, 11.255, -0.014], [0.058, -0.014, 11.338]], "sites_fractional": [["O", 0.7977, 0.5183, 0.8566], ["O", 0.4356, 0.2013, 0.4335], ["Ga", 0.8061, 0.9373, 0.7798], ["O", 0.0334, 0.129, 0.6777], ["Ga", 0.2533, 0.4428, 0.387], ["O", 0.8392, 0.2653, 0.6318], ["O", 0.8941, 0.8172, 0.8846], ["Ga", 0.8662, 0.6562, 0.9094], ["Al", 0.3526, 0.8703, 0.3533], ["O", 0.3525, 0.5641, 0.333], ["O", 0.5632, 0.0095, 0.4995], ["O", 0.3035, 0.0165, 0.3166], ["Ga", 0.8208, 0.1326, 0.9944], ["Al", 0.9722, 0.9673, 0.1442], ["O", 0.8848, 0.6332, 0.3061], ["Ga", 0.2683, 0.9742, 0.148], ["O", 0.3268, 0.1251, 0.1198], ["Ga", 0.7241, 0.863, 0.029], ["O", 0.897, 0.867, 0.6559], ["Al", 0.024, 0.0839, 0.8245], ["O", 0.4949, 0.2553, 0.9496], ["O", 0.3641, 0.0815, 0.8643], ["O", 0.6613, 0.4686, 0.6401], ["Ga", 0.6083, 0.8542, 0.4705], ["O", 0.2126, 0.5128, 0.148], ["O", 0.95, 0.4153, 0.2101], ["Al", 0.5812, 0.8047, 0.7927], ["O", 0.2444, 0.5803, 0.7371], ["O", 0.7128, 0.0437, 0.6803], ["O", 0.6978, 0.0626, 0.2939], ["O", 0.878, 0.0675, 0.8524], ["Ga", 0.6338, 0.5888, 0.0926], ["Ga", 0.8648, 0.7811, 0.5205], ["O", 0.5152, 0.151, 0.2402], ["O", 0.8378, 0.2929, 0.0375], ["O", 0.0984, 0.2879, 0.0901], ["Al", 0.9781, 0.1013, 0.3944], ["Ga", 0.289, 0.6623, 0.8769], ["O", 0.7315, 0.6956, 0.0228], ["O", 0.0782, 0.4137, 0.6545], ["Ga", 0.9854, 0.2928, 0.6671], ["O", 0.7191, 0.5303, 0.2151], ["Ga", 0.2663, 0.1699, 0.7731], ["Ga", 0.6604, 0.6326, 0.6097], ["O", 0.4874, 0.814, 0.9299], ["O", 0.495, 0.9326, 0.7421], ["Ga", 0.3802, 0.2448, 0.5765], ["O", 0.0876, 0.7018, 0.1976], ["Ga", 0.3577, 0.4731, 0.6753], ["O", 0.4801, 0.4357, 0.7866], ["Ga", 0.641, 0.496, 0.8174], ["O", 0.26, 0.3029, 0.2918], ["Ga", 0.9785, 0.3676, 0.3695], ["Ga", 0.7424, 0.3667, 0.5493], ["O", 0.1325, 0.7955, 0.6447], ["O", 0.6887, 0.8805, 0.8651], ["O", 0.0801, 0.9353, 0.8368], ["O", 0.9857, 0.6423, 0.7776], ["O", 0.6912, 0.3208, 0.8234], ["O", 0.6764, 0.2254, 0.4969], ["O", 0.397, 0.6268, 0.5845], ["Ga", 0.1015, 0.6006, 0.0664], ["Ga", 0.2813, 0.7353, 0.6316], ["O", 0.9497, 0.1078, 0.0801], ["O", 0.9677, 0.2998, 0.8399], ["O", 0.4999, 0.6521, 0.1567], ["Ga", 0.4579, 0.6314, 0.4304], ["Ga", 0.1162, 0.8596, 0.495], ["O", 0.6103, 0.6012, 0.4452], ["O", 0.0979, 0.4898, 0.3889], ["O", 0.2817, 0.3108, 0.9687], ["Ga", 0.6135, 0.0553, 0.1583], ["Ga", 0.8289, 0.3618, 0.8889], ["O", 0.6904, 0.0639, 0.0206], ["Ga", 0.1359, 0.1349, 0.5559], ["Ga", 0.7606, 0.5698, 0.3827], ["Ga", 0.8104, 0.9533, 0.3122], ["O", 0.6084, 0.6509, 0.7708], ["O", 0.0388, 0.2451, 0.485], ["O", 0.5933, 0.8924, 0.1322], ["O", 0.1429, 0.1633, 0.8706], ["Ga", 0.0107, 0.8018, 0.7583], ["O", 0.2978, 0.9119, 0.9883], ["O", 0.3328, 0.4033, 0.5239], ["Al", 0.9594, 0.2658, 0.1426], ["Ga", 0.1518, 0.8736, 0.9653], ["O", 0.755, 0.8381, 0.41], ["Ga", 0.8679, 0.5468, 0.1679], ["Ga", 0.4473, 0.4237, 0.9726], ["O", 0.3205, 0.795, 0.7812], ["O", 0.1562, 0.7116, 0.9525], ["O", 0.369, 0.5772, 0.9798], ["Ga", 0.3635, 0.1697, 0.2879], ["O", 0.1171, 0.4799, 0.92], ["O", 0.3178, 0.3117, 0.7221], ["O", 0.5076, 0.1822, 0.6738], ["O", 0.8306, 0.4212, 0.4281], ["O", 0.9617, 0.9769, 0.2958], ["O", 0.2752, 0.1183, 0.6144], ["O", 0.2651, 0.8117, 0.4666], ["O", 0.0973, 0.0161, 0.459], ["Ga", 0.5838, 0.1429, 0.3954], ["Al", 0.3709, 0.183, 0.9847], ["Al", 0.3891, 0.9178, 0.8585], ["O", 0.8585, 0.0576, 0.4719], ["Ga", 0.2425, 0.3505, 0.1308], ["O", 0.593, 0.4856, 0.9789], ["O", 0.9448, 0.5919, 0.0371], ["O", 0.8367, 0.9009, 0.1378], ["O", 0.6332, 0.7996, 0.6198], ["O", 0.4796, 0.798, 0.3997], ["O", 0.9587, 0.2164, 0.2912], ["O", 0.804, 0.6363, 0.5389], ["Ga", 0.1129, 0.3179, 0.9316], ["Al", 0.7794, 0.1337, 0.5745], ["O", 0.3514, 0.8342, 0.1975], ["O", 0.1157, 0.9412, 0.1098], ["Al", 0.5655, 0.0353, 0.6552], ["Ga", 0.5475, 0.2747, 0.7985], ["Ga", 0.0379, 0.6412, 0.3324], ["Ga", 0.3662, 0.5592, 0.1613], ["Ga", 0.4717, 0.8016, 0.0924], ["Ga", 0.0912, 0.5241, 0.7664], ["O", 0.0063, 0.762, 0.4465], ["O", 0.408, 0.4012, 0.1326]]}, "run_times": ["r²SCAN and HSE06 on the channel's crystal in our DFT code (8 atoms): 46 s on 16 vCPUs (Intel Xeon).", "melt, quench and vibrations of the glass with PET-MAD, 6 runs (125 atoms): 2,249 to 2,821 s each on 4 vCPUs (AMD EPYC).", "r²SCAN relaxation of the glass in our DFT code, 6 runs (125 atoms): 115 to 425 s each on 16 vCPUs (AMD EPYC, Intel Xeon).", "levels of the glass in our DFT code, once with HSE06 and twice with dielectric-dependent PBE0, 6 runs (125 atoms): 427 to 849 s each on 16 vCPUs (AMD EPYC, Intel Xeon).", "melt and quench of the insulator on the channel with PET-MAD, 10 runs (250 atoms): 1,284 to 1,690 s each on 16 vCPUs (AMD EPYC).", "r²SCAN relaxation of the stack in our DFT code, 10 runs (250 atoms): 217 to 850 s each on 16 vCPUs (AMD EPYC, Intel Xeon)."]}